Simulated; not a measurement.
{"formula": "BaNi4Sb12", "space_group": "Im-3", "property": "orbital make-up of the electronic states", "method": {"name": "r²SCAN, with Löwdin's projections of the states", "program": "our DFT code", "known_error": "In our tests on 61 crystals, our DFT code and VASP agreed within 0.05 eV on a centre and 1 point on a share nine times in ten, but another choice of orbitals often changes a share by 10 to 60% of itself, and typically moves a centre by 0.1 eV, or by 0.3 for an early metal's d and 0.7 for a metal's p."}, "notes": ["Our DFT code projects the states on free atoms' orbitals, made orthogonal by Löwdin's method, and our own script averages over energy, so counts and shares are approximate.", "A shell's centre is the mean energy of the middle 80% of its filled states, over all its element's atoms, and its marks are the means around their 10% and 90% points. Its count includes its share of the bonds, so a formally empty shell has one too.", "Energies are from the Fermi level, and states are counted down to −12 eV, or −17 for Ba 5p, Sb 5s and Sb 5p. A shell may have gaps between its marks, so its centre is a mean and needn't be a level. Weight in a distant band can pull a mark far out, and the centre too.", "Densities of states are of both spins, and are converged to about 5%, except beside narrow peaks and in dips. Those at the Fermi level are averaged over about 0.1 eV, so beside a steep edge they take in its tail.", "The rest of the states lies in shells that aren't named, such as most elements' outer s, or in no orbital, as between the atoms. Most metals' empty p shells aren't projected on, so their neighbours' counts and shares take in part of that weight.", "The empty d shell of Ba is projected on for the shares, and not for the counts.", "The d shell of Ba is wide enough to take in part of the neighbours' states, so its weight at the Fermi level can be too high.", "These states are calculated without spin–orbit coupling, which would split Ba 5p and Sb 5p."], "values": {"filled_shells": {"Ba 5p": {"electrons_per_atom": 6.0, "centre_eV": -14.46, "lower_mark_eV": -14.5, "upper_mark_eV": -13.3}, "Ni 3d": {"electrons_per_atom": 8.9, "centre_eV": -2.4, "lower_mark_eV": -3.6, "upper_mark_eV": -1.3}, "Sb 5s": {"electrons_per_atom": 1.8, "centre_eV": -9.63, "lower_mark_eV": -12.0, "upper_mark_eV": -4.6}, "Sb 5p": {"electrons_per_atom": 3.4, "centre_eV": -3.56, "lower_mark_eV": -7.6, "upper_mark_eV": -1.2}}, "states_at_the_fermi_level_per_eV_per_atom": 0.67, "mean_states_per_eV_per_atom_in_ranges_from_the_fermi_level": {"−1.5 to 0 eV": 0.34, "−0.3 to 0 eV": 0.63, "0 to 0.3 eV": 0.49, "0 to 1.5 eV": 0.55}, "shares_at_the_fermi_level_percent": {"Sb 5p": 48, "Ni 3d": 31, "Sb 5s": 12, "Ba 5d": 4, "the rest": 5}, "states_at_the_fermi_level_per_eV_per_atom_of_its_element": {"Ba 5d": 0.41, "Ni 3d": 0.89, "Sb 5s": 0.11, "Sb 5p": 0.46}}, "structure": {"cell": {"a": 9.315}, "sites": [["Ba", "2a", 0, 0, 0], ["Ni", "8c", 0.25, 0.25, 0.25], ["Sb", "24g", 0, 0.1626, 0.3423]], "relaxed_in": "r²SCAN", "starting_structure": "a calculated one from the Alexandria database"}, "ground_state": {"method": "r²SCAN", "program": "our DFT code", "energy_above_hull_meV_per_atom": 52, "magnetic_order": "none"}, "notes_on_the_results": {"notes": ["Within 1.5 eV of the Fermi level the density of states, per eV and atom and averaged over about 0.1 eV, is highest (0.82) at +1.25 eV. Within 1.5 eV of the Fermi level it is lowest (0.028) at −0.85 eV."]}, "run_times": {"this_property": ["Our DFT code, r²SCAN single point with density of states, 2 runs (17 atoms, 6×6×6 k-mesh, 10×10×10 k-mesh for the density of states): 58 to 61 s each on 16 vCPUs (Intel Xeon).", "Of these, the runs added for the analysis of the shells (methods run: r²SCAN) used 16 vCPU-minutes.", "Of these, the runs added for the analysis of the Fermi level (methods run: r²SCAN) used 15 vCPU-minutes.", "A calculation may also rest on runs that weren't added for it."]}}